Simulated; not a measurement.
{"formula": "Sr2NiPt", "space_group": "Amm2", "property": "Bader charges", "method": {"name": "r²SCAN, with Bader's analysis of the density", "program": "our DFT code", "known_error": "In our tests on over 100 crystals, our DFT code's and VASP's mean charges of an element differed by 0.01 e in the median, and by about 0.3 e at most, in perchlorates, where our DFT code's match a calculation with all the electrons."}, "notes": ["A Bader charge is not an oxidation state: in a salt it's usually smaller, and in an alloy it also counts how the atoms share the space.", "Our own script averages the atoms' charges, and gives any maximum of the density on a bond between two like atoms of a non-metal or metalloid to those atoms.", "Electrons between the atoms, as in an electride, count as an atom's unless the density has a maximum there.", "The values leave out spin–orbit coupling."], "values": {"mean_charges_e": {"Sr": 1.28, "Ni": -0.85, "Pt": -1.71}, "mean_basin_volumes_Å3": {"Sr": 21.7, "Ni": 26.9, "Pt": 36.4}}, "structure": {"cell": {"a": 4.393, "b": 4.511, "c": 10.768}, "sites": [["Sr", "2a", 0, 0, 0], ["Sr", "2b", 0.5, 0, 0.2863], ["Ni", "2a", 0, 0, 0.6848], ["Pt", "2b", 0.5, 0, 0.5923]], "relaxed_in": "r²SCAN", "starting_structure": "a calculated one from the Alexandria database"}, "ground_state": {"method": "r²SCAN", "program": "our DFT code", "energy_above_hull_meV_per_atom": 80, "magnetic_order": "none"}, "run_times": {"this_property": ["Our DFT code, r²SCAN single point with Bader charges (4 atoms, 2,048 k-points): 82 s on 4 vCPUs (Intel Xeon)."]}}